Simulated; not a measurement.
{"formula": "Co2GaAl", "space_group": "Fm-3m", "property": "magnetic ordering temperature, exchange couplings and magnons", "method": {"name": "r²SCAN linear response, with a classical Monte Carlo", "program": "The DFT code and UppASD 6.0.2"}, "notes": ["The spins are turned slightly, with all the electrons free to relax, and the energy is mapped on E = −Σ J e·e over pairs of unit vectors, so a positive J favours parallel spins.", "The model leaves out anisotropy, which can hold a collinear order against a small gain.", "The Curie–Weiss temperature is much rougher than an ordering temperature, and can have the wrong sign where couplings compete.", "A coupling's neighbours are the number of such pairs that an atom of its first site has, on average.", "The remaining notes are on the crystal's structure and ground state.", "r²SCAN puts the magnetic metals Cr, Fe and Co too low in energy beside many of their compounds, so one that has been made can seem unstable, most of all where that element is among its competing phases.", "r²SCAN can give a metal moments that are too large, or that the real one lacks, and can choose the wrong order."], "caution": "Some of these results are doubtful; see the notes after them.", "values": {"neel_temperature_K": null, "mean_field_temperature_K": null, "curie_weiss_temperature_K": -212, "model_keeps_the_order": false, "magnon_bandwidth_meV": null, "mean_spins_with_what_they_induce_μB": {"Co": 0.51}, "chief_couplings": [{"pair": "Co–Co", "distance_Å": 2.85, "neighbours": 2, "spins": "parallel", "J_meV": -10.0}, {"pair": "Co–Co", "distance_Å": 2.85, "neighbours": 4, "spins": "opposed", "J_meV": 4.8}, {"pair": "Co–Co", "distance_Å": 4.02, "neighbours": 8, "spins": "opposed", "J_meV": -11.9}, {"pair": "Co–Co", "distance_Å": 4.02, "neighbours": 4, "spins": "parallel", "J_meV": -2.3}, {"pair": "Co–Co", "distance_Å": 4.93, "neighbours": 8, "spins": "parallel", "J_meV": -1.8}, {"pair": "Co–Co", "distance_Å": 5.69, "neighbours": 2, "spins": "parallel", "J_meV": 10.1}, {"pair": "Co–Co", "distance_Å": 5.69, "neighbours": 4, "spins": "parallel", "J_meV": 5.6}, {"pair": "Co–Co", "distance_Å": 6.36, "neighbours": 8, "spins": "parallel", "J_meV": -2.5}, {"pair": "Co–Co", "distance_Å": 6.36, "neighbours": 8, "spins": "opposed", "J_meV": 1.6}, {"pair": "Co–Co", "distance_Å": 6.36, "neighbours": 8, "spins": "opposed", "J_meV": 0.5}, {"pair": "Co–Co", "distance_Å": 8.54, "neighbours": 4, "spins": "opposed", "J_meV": 2.1}, {"pair": "Co–Co", "distance_Å": 8.54, "neighbours": 2, "spins": "parallel", "J_meV": 1.3}, {"pair": "Co–Co", "distance_Å": 8.54, "neighbours": 24, "spins": "67% opposed", "J_meV": 0.1}]}, "structure": {"cell": {"a": 5.69}, "sites": [["Co", "8c", 0.25, 0.25, 0.25], ["Ga", "4a", 0, 0, 0], ["Al", "4b", 0.5, 0.5, 0.5]], "relaxed_in": "r²SCAN", "starting_structure": "a calculated one from the Alexandria database"}, "ground_state": {"method": "r²SCAN", "program": "dft", "energy_above_hull_meV_per_atom": 2, "magnetic_order": "antiferromagnetic"}, "notes_on_the_results": {"notes": ["In this calculation it is a metal.", "All of one atom's couplings add up to: Co +51.9 meV. In such a sum each counts as positive where it favours this order. The model fades them out between 12 and 24 Å, and each sum is of the faded ones, though the chief couplings are given whole. Couplings that aren't listed change these sums markedly. Pairs that the crystal's symmetry relates have different couplings in this order, which no Heisenberg model on a rigid lattice would give. One cause may be that the order strains the cell, so that the pairs' lengths differ from those listed by up to 0.19 Å. The couplings are therefore averaged, and then add up to: Co +66.0 meV. In the model, parallel spins lie 60 meV per spin above this order, with the structure held.", "Cooled in UppASD, the model ends in another collinear order, 27 meV per spin below this order. That gain is 44.8% of the cooled state's energy. In that state the Co–Co pairs at 4.93 Å that are parallel in this order have a mean cosine of −1.00, and the Co–Co pairs at 8.54 Å that are opposed in this order have a mean cosine of +1.00. That is for the averaged couplings. With those that were calculated, a small turn lowers this order's energy markedly, so a canted state or another order may lie lower.", "In a classical Monte Carlo (UppASD) the cooled state orders at 400 K, against 462 K in mean field. Since that state isn't the collinear order that was calculated, neither of its temperatures is given as a value. Couplings from small turns may not hold so far from the calculated order, so they suggest only that turning some spins would lower it. Moments this small change their size as they turn, which the model leaves out, so the temperatures may be wrong by a factor of two or more.", "The response is on a k-mesh of 1,000 points, with a smearing of 0.1 eV.", "A metal's distant couplings converge slowly. In our test on 142 metals of up to 16 atoms, by the force theorem, a k-mesh 1.5 times as fine, with the couplings faded out by 36 Å, changed the mean-field temperature by a median 1%. It changed those stiffnesses and magnon speeds that we would give as values by a median 3%, and one in ten by over 14%, and it reversed the order's stability against small turns in 9 of the metals.", "The remaining notes are on the crystal's structure and ground state.", "In its magnetic order, a distortion strains the crystal by up to 2.2%, which is averaged out in the structure that is given."]}, "run_times": {"this_property": ["r²SCAN single point (8 atoms, 150 k-points, spin-polarised, light settings): 5 s on 4 vCPUs (AMD EPYC).", "r²SCAN single point with exchange couplings (8 atoms, 1,000 k-points, spin-polarised): 9.7 min on 8 vCPUs (Intel Xeon).", "UppASD, classical Heisenberg Monte Carlo temperature scan with the model's ground state (4 spins and 5,040 couplings per cell, supercells of some thousands of spins): 14 min on 4 vCPUs (AMD EPYC).", "Together these used 2.2 vCPU-hours."]}}